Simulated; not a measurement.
{"formula": "GaSnIrS2", "space_group": "Cm", "property": "electric field gradients and quadrupole couplings", "method": {"name": "r²SCAN", "program": "dft", "known_error": "These runs use's own PAW data, which differ from the ground state's."}, "notes": ["The gradients are for atoms at rest. Vzz is the tensor's principal value of largest size. A coupling is the size of eQVzz/h, for the isotope's tabulated quadrupole moment Q (Stone, IAEA, INDC(NDS)-0833, 2021). A site's number counts its element's sites in the structure's order.", "Spin–orbit coupling is left out, which can move the gradients at and beside Sn and Ir. In our tests it moved some heavy elements' by next to nothing, and Bi's in Bi₂Se₃ by over half."], "structure": {"cell": {"a": 10.535, "b": 3.922, "c": 5.101, "beta": 108.94}, "sites": [["Ga", "2a", 0, 0, 0], ["Sn", "2a", 0.3421, 0, 0.4406], ["Ir", "2a", 0.7737, 0, 0.6862], ["S", "2a", 0.2074, 0, 0.926], ["S", "2a", 0.5556, 0, 0.3176]], "relaxed_in": "r²SCAN", "starting_structure": "a calculated one from the Alexandria database"}, "values": {"sites": {"Ga": {"Vzz_1e21_V_per_m2": -14.6, "asymmetry": 0.06, "isotope": "69Ga", "quadrupole_coupling_size_MHz": 60.3, "highest_NQR_line_MHz": 30.1}, "Sn": {"Vzz_1e21_V_per_m2": -31.8, "asymmetry": 0.77}, "Ir": {"Vzz_1e21_V_per_m2": 7.2, "asymmetry": 0.3, "Vzz_axis": "at 77° to its shortest bond (to Ga)", "isotope": "191Ir", "quadrupole_coupling_size_MHz": 142, "highest_NQR_line_MHz": 72.1}, "S1": {"Vzz_1e21_V_per_m2": 3.99, "asymmetry": 0.62, "isotope": "33S", "quadrupole_coupling_size_MHz": 6.69, "highest_NQR_line_MHz": 3.56}, "S2": {"Vzz_1e21_V_per_m2": 3.15, "asymmetry": 0.12, "isotope": "33S", "quadrupole_coupling_size_MHz": 5.29, "highest_NQR_line_MHz": 2.65}}}, "ground_state": {"method": "r²SCAN", "program": "dft", "energy_above_hull_meV_per_atom": 76, "magnetic_order": "none"}, "notes_on_the_results": {"notes": ["By Löwdin's projections in the DFT code, Ir's d orbitals hold 8.12 electrons, and dxy + dx²−y² − (dxz + dyz)/2 − dz² is +0.01, with z along the axis of Vzz. These counts move charge from anions to cations, so they compare only between sites with like neighbours, and to about 0.03 electron. A positive imbalance makes Vzz more positive, but uneven p orbitals, which aren't counted, often outweigh it.", "The gradient at Ir is less sure than the known error says.", "The remaining notes are on the crystal's structure and ground state.", "At its size, the gap in r²SCAN is typically 20 to 40% too narrow, by our tests, and can be under half the real one.", "We don't give the band gap with spin–orbit coupling, which is in doubt."]}, "run_times": {"this_property": ["r²SCAN single point with electric field gradients (5 atoms, 360 k-points): 32 s on 4 vCPUs (Intel Xeon).", "r²SCAN single point (5 atoms, 360 k-points): 19 s on 4 vCPUs (AMD EPYC).", "Together these used 3.4 vCPU-minutes."]}}